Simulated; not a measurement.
{"formula": "Na2CePuTe4", "space_group": "P2/m", "property": "altermagnetism and spin splitting", "method": {"name": "r²SCAN+rVV10", "program": "dft", "known_error": "Its classing of a given order agreed with a second analysis for all 137 antiferromagnets in our tests, so it is as sure as the calculated order and structure."}, "notes": ["These values belong to the calculated collinear order, which may well not be the real one, and another order would have others.", "The values leave out spin–orbit coupling.", "The remaining notes are on the crystal's structure and ground state.", "r²SCAN leaves the 4f electron of trivalent Ce at the Fermi level, which can make an insulator a metal. A partly filled 4f shell has several states in r²SCAN, and a calculation can end in one that is up to 0.1 eV per atom above the lowest.", "A partly filled 5f shell has several states in r²SCAN, and a calculation can end in one that is up to 0.1 eV per atom above the lowest, with another gap and another ranking of the magnetic orders.", "The moments on plutonium are the spins alone, without the orbital moment, which opposes the spin and is usually as large or larger. The real moments on plutonium, and their order, may be quite different, or they may vanish. With five 5f electrons plutonium's real moment is about 1 μB at most, and with six it is zero, so a larger spin here doesn't mean a larger real moment.", "Spin–orbit coupling, which is left out, splits the 5f bands of plutonium, and may change the band gap markedly.", "Beside the open 4f shell of trivalent Ce, Eu or Yb, the gap in r²SCAN+rVV10 usually opens at the 4f levels, and was 4 to 8 times too narrow in our tests on five oxides.", "r²SCAN+rVV10 can choose the wrong magnetic order, or give one to a crystal that really has none."], "caution": "The crystal's structure or ground state is in some doubt; see the notes after the results.", "values": {"is_altermagnet": false, "largest_spin_moment_within_a_sphere_μB": 4.97}, "structure": {"cell": {"a": 7.867, "b": 4.555, "c": 7.817, "beta": 109.64}, "sites": [["Na", "1a", 0, 0, 0], ["Na", "1e", 0.5, 0.5, 0], ["Ce", "1f", 0, 0.5, 0.5], ["Pu", "1g", 0.5, 0, 0.5], ["Te", "2m", 0.2509, 0, 0.743], ["Te", "2n", 0.257, 0.5, 0.26]], "relaxed_in": "r²SCAN+rVV10", "starting_structure": "a calculated one from the Alexandria database"}, "ground_state": {"method": "r²SCAN+rVV10", "program": "dft", "energy_above_hull_meV_per_atom": 0, "magnetic_order": "antiferromagnetic", "kind_of_order_is_decided_in_this_method": false}, "notes_on_the_results": {"notes": ["In the calculated order, Pu spins are parallel out to 4.55 Å, and opposed in all of the Pu–Pu pairs at 7.82 Å and in none at 7.87 Å. In the calculated order, Ce spins are parallel out to 4.55 Å, and opposed in all of the Ce–Ce pairs at 7.82 Å and in none at 7.87 Å. The real crystal's pattern can be another.", "It isn't an altermagnet, since a translation takes one spin's atoms to the other's, which makes the two spins' bands the same at every k-point. None of the orders that were searched is one.", "The remaining notes are on the crystal's structure and ground state.", "The magnetic order is undecided, since the lowest states are too close to rank with confidence.", "The pattern of the opposed spins is in doubt, since the order that was lowest in rougher runs seems to lack a change of structure by which the ground state gained."]}}